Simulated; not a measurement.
{"formula": "Zr6P2N", "space_group": "C2/m", "property": "plasma frequency and Fermi velocity", "method": {"name": "r²SCAN", "program": "The DFT code and BoltzTraP2 26.3.1", "known_error": "In our tests on 28 metals, its plasma frequencies missed the measured ones by 13% in the median and were mostly too high, most of all in the magnets Fe and FeSn, at 1.7 and 2.6 times the measured."}, "notes": ["BoltzTraP2 interpolated the bands from 908 irreducible k-points. The sums over the Fermi surface are at 300 K, without spin–orbit coupling. The plasma frequency is Drude's, unscreened. All electrons are taken to have one mean free path λ, which isn't calculated. Correlations that make electrons heavier are left out."], "values": {"plasma_frequency_eV": 2.89, "rms_fermi_velocity_1e5_m_per_s": 3.27, "resistivity_times_mean_free_path_1e-16_ohm_m2": 20.2, "lowest_plasma_frequency_eV": 2.06, "highest_plasma_frequency_eV": 3.65, "resistivity_times_mean_free_path_along_best_axis_1e-16_ohm_m2": 12.8, "resistivity_times_mean_free_path_along_worst_axis_1e-16_ohm_m2": 36.6}, "structure": {"cell": {"a": 10.879, "b": 3.502, "c": 8.448, "beta": 91.18}, "sites": [["Zr", "4i", 0.0618, 0, 0.7497], ["Zr", "4i", 0.359, 0, 0.5563], ["Zr", "4i", 0.3655, 0, 0.9504], ["P", "4i", 0.2488, 0, 0.2509], ["N", "2a", 0, 0, 0]], "relaxed_in": "r²SCAN", "starting_structure": "a calculated one from the Alexandria database"}, "ground_state": {"method": "r²SCAN", "program": "dft", "energy_above_hull_meV_per_atom": 27, "magnetic_order": "none"}, "notes_on_the_results": {"notes": ["The plasma frequency is 3.65 eV along b, 2.73 normal to the ab plane and 2.06 along a, with a root mean square of 2.89. On their own k-mesh, these sums have 0.53 states per eV and atom at the Fermi level.", "The resistivity times λ is 12.8 × 10⁻¹⁶ Ω m² along b, 23.4 at 3° from the normal to the ab plane and 36.6 at 3° from a, with a harmonic mean of 20.2."]}, "run_times": {"this_property": ["r²SCAN single point with band energies, 5 runs (9 atoms, 288 k-points): from 7 s (bands at 320 k-points) to 19 s (bands at 908 k-points) on 16 vCPUs (AMD EPYC), summing to 57 s.", "BoltzTraP2, band interpolation and Boltzmann transport, 3 runs (9 atoms, 6 bands): from 3 s (124 irreducible k-points) to 6 s (908 irreducible k-points) on 4 vCPUs (AMD EPYC), summing to 13 s.", "Together these used 16 vCPU-minutes."]}}